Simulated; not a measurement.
{"formula": "TiS2", "space_group": "P-3m1", "property": "Seebeck coefficient against doping and temperature", "of": {"carriers": "electrons"}, "method": {"name": "Boltzmann equation at a constant relaxation time, on r²SCAN's bands with spin–orbit coupling and without rVV10", "program": "The DFT code and BoltzTraP2 26.3.1", "known_error": "In our tests on six undoped semimetals at 300 K, it had the wrong sign in four, and missed the measured coefficients by 9 to 177 μV/K. In later tests with the DFT code on ScAs and WSi₂, whose bands overlap by over 1 eV, it had the right signs, and missed their small coefficients by up to 7 μV/K. In our tests on 18 doped crystals with gaps under 1 eV in r²SCAN, it missed 76 measured coefficients by 24 μV/K in the median, and nine in ten by under 100."}, "notes": ["BoltzTraP2 interpolated the bands from 353 k-points that symmetry leaves distinct, and misses further points near the edges by about 1 meV.", "The undoped values hang on the gap, and the coefficient above all on the assumption that electrons and holes have the same relaxation time.", "Each mass is that of one parabolic band with as many electrons and the same conductivity or Seebeck coefficient. Those are of the electrons alone, and count the undoped crystal's own among them.", "The values without an axis are for grains of all orientations side by side.", "While one sign of carrier conducts, the coefficient depends on how the relaxation time changes with energy, and not on its length. The second set of values has scattering in proportion to the density of states, which in doped crystals missed measurements by more, nearly always falling short, and sometimes had the wrong sign.", "Doping only moves the Fermi level in the static crystal's bands, which is crude at 10²¹ per cm³. Phonon drag and polarons are left out, and whether the crystal can be so doped or so heated isn't calculated."], "caution": "Some of these results are doubtful; see the notes after them.", "values": {"net_doping_per_cm3": [1e+18, 1e+19, 1e+20, 1e+21], "seebeck_coefficient_microvolt_per_K": {"300 K": [46, -244, -194, -69], "600 K": [64, 31, -184, -130], "900 K": [54, 45, -45, -165]}, "seebeck_coefficient_with_scattering_by_density_of_states_microvolt_per_K": {"300 K": [199, 78, -130, -25], "600 K": [115, 112, 16, -61], "900 K": [98, 97, 76, -64]}, "seebeck_coefficient_by_axis_microvolt_per_K": {"a": {"300 K": [69, -230, -196, -72], "600 K": [52, 20, -189, -135], "900 K": [30, 21, -68, -172]}, "c": {"300 K": [-196, -326, -183, -47], "600 K": [136, 97, -149, -89], "900 K": [166, 160, 82, -106]}}, "conductivity_over_relaxation_time_1e18_per_ohm_m_s": {"300 K": [0.41, 0.55, 4.2, 35], "600 K": [3.6, 3.5, 4.8, 33], "900 K": [9.9, 9.8, 9.7, 31]}, "conductivity_over_relaxation_time_by_axis_1e18_per_ohm_m_s": {"a": {"300 K": [0.57, 0.71, 5.2, 46], "600 K": [4.6, 4.5, 6.2, 44], "900 K": [12, 12, 12, 42]}, "c": {"300 K": [0.11, 0.25, 2.1, 14], "600 K": [1.5, 1.5, 2.0, 11], "900 K": [5.3, 5.2, 4.5, 9.7]}}, "undoped_seebeck_coefficient_microvolt_per_K": {"300 K": 89, "600 K": 67, "900 K": 55}, "undoped_seebeck_coefficient_with_scattering_by_density_of_states_microvolt_per_K": {"300 K": 196, "600 K": 115, "900 K": 98}, "undoped_seebeck_coefficient_by_axis_microvolt_per_K": {"a": {"300 K": 109, "600 K": 55, "900 K": 31}, "c": {"300 K": -143, "600 K": 140, "900 K": 166}}, "undoped_conductivity_over_relaxation_time_1e18_per_ohm_m_s": {"300 K": 0.44, "600 K": 3.6, "900 K": 10}, "undoped_conductivity_over_relaxation_time_by_axis_1e18_per_ohm_m_s": {"a": {"300 K": 0.61, "600 K": 4.6, "900 K": 12}, "c": {"300 K": 0.1, "600 K": 1.5, "900 K": 5.3}}, "undoped_carriers_of_each_sign_per_cm3": {"300 K": 2.9e+18, "600 K": 3.2e+19, "900 K": 1e+20}, "fermi_level_above_the_conduction_band_bottom_eV": {"300 K": [-0.08, -0.05, 0.02, 0.16], "600 K": [-0.1, -0.09, -0.03, 0.14], "900 K": [-0.11, -0.11, -0.07, 0.1]}, "conductivity_mass_in_electron_masses": {"300 K": [0.66, 0.66, 0.68, 0.8], "600 K": [0.75, 0.75, 0.76, 0.85], "900 K": [0.84, 0.84, 0.85, 0.92]}, "seebeck_mass_in_electron_masses": {"300 K": [1.9, 1.9, 2.0, 2.4], "600 K": [2.2, 2.2, 2.2, 2.5], "900 K": [2.4, 2.4, 2.4, 2.6]}, "highest_power_factor_over_relaxation_time_1e10_W_per_m_K2_s": {"300 K": 18, "600 K": 56, "900 K": 86}, "doping_at_that_power_factor_per_cm3": {"300 K": 3e+20, "600 K": 1e+21, "900 K": 1e+21}, "seebeck_coefficient_at_that_power_factor_microvolt_per_K": {"300 K": -123, "600 K": -130, "900 K": -165}, "gap_of_these_bands_eV": 0.11}, "structure": {"cell": {"a": 3.411, "c": 5.74}, "sites": [["Ti", "1a", 0, 0, 0], ["S", "2d", "1/3", "2/3", 0.2448]], "relaxed_in": "r²SCAN+rVV10", "starting_structure": "a calculated one from the Materials Project"}, "ground_state": {"method": "r²SCAN+rVV10", "program": "dft", "energy_above_hull_meV_per_atom": 0, "magnetic_order": "none"}, "notes_on_the_results": {"notes": ["The undoped crystal's own electrons and holes change the coefficient by 10 μV/K or more up to 10¹⁹ per cm³ at 300 K, up to 10²⁰ at 600 K and up to 10²¹ at 900 K, and the second set's often at heavier doping and lower temperature too. Those values, of which some even have their sign reversed, hang on the gap, and on giving electrons and holes the same relaxation time. r²SCAN usually makes a gap too narrow. HSE06 gives these bands a gap of 0.57 eV.", "The bands have a gap of 0.11 eV, against a gap of 0.14 eV without spin–orbit coupling. A narrow gap or an overlap can change much with the method, and these results with it.", "Within 0.3 eV of their bottom, the conduction bands have minima at L (3 valleys). Valleys with a barrier of under 15 meV between them count as one.", "The highest power factor is sought among the dopings of 10¹⁷ to 10²¹ per cm³ that give the coefficient the carriers' own sign, and leave the Fermi level within 0.5 eV of the gap. At 600 and 900 K it is still rising at one of those limits.", "The remaining notes are on the crystal's structure and ground state.", "The crystal's relaxation began in space group P-3m1 with 9 atoms in the primitive cell, and ended within 0.03 Å of a smaller cell in that group.", "In r²SCAN+rVV10, a gap as narrow as this crystal's is often half the real one, or less."]}, "run_times": {"this_property": ["r²SCAN single point, 2 runs (3 atoms): 4 s (196 k-points) and 5 s (847 k-points) on 4 vCPUs (AMD EPYC).", "r²SCAN single point with band energies, 3 runs (3 atoms, 450 k-points): from 4 s (bands at 6 k-points) to 6 s (bands at 232 k-points) on 4 vCPUs (AMD EPYC), summing to 15 s.", "r²SCAN+SOC single point with band energies, 2 runs (3 atoms, 375 k-points): 9 s (bands at 94 k-points) and 10 s (bands at 99 k-points) on 4 vCPUs (AMD EPYC).", "r²SCAN+SOC single point with band energies (3 atoms, 375 k-points, bands at 200 k-points): 8 s on 16 vCPUs (AMD EPYC).", "BoltzTraP2, band interpolation and Boltzmann transport (3 atoms, 6 bands, 353 irreducible k-points): 13 s on 4 vCPUs (AMD EPYC).", "BoltzTraP2, band interpolation and search for valleys (3 atoms, 6 bands, 353 irreducible k-points): 8 s on 4 vCPUs (AMD EPYC).", "Together these used 6.4 vCPU-minutes."]}}